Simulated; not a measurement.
{"formula": "MgZnSe2", "space_group": "P-4m2", "property": "second-order optical susceptibility", "method": {"name": "r²SCAN perturbation theory to third order, for the electrons at low frequency with the ions held, on the structure from r²SCAN+rVV10", "program": "The DFT code, with our own scripts for the figures over directions", "known_error": "In our tests on 17 crystals with gaps over 1.5 eV in r²SCAN, a main entry was typically 15% from the one measured with infrared light and at worst 3 times it, in NaNO₂, and small entries were far rougher."}, "notes": ["The response has local fields but no excitons, and keeps r²SCAN's own gap, which is about 2.5 eV on its k-mesh, though a mesh can miss the band edges.", "d is half of χ⁽²⁾, in Voigt's notation with x, y and z along a, b and c. Symmetry, and Kleinman's at low frequency, gives the entries that aren't listed, and all change sign in the inverted crystal.", "A powder's d is Kurtz and Perry's root mean square over orientations, which ignores phase matching. The largest d is a size, without its sign.", "A direction in square brackets is a lattice vector's.", "The remaining notes are on the crystal's structure and ground state.", "The gap in r²SCAN+rVV10 is typically 20 to 30% too narrow, by our tests."], "caution": "The crystal's structure or ground state is in some doubt; see the notes after the results.", "structure": {"cell": {"a": 4.08, "c": 5.817}, "sites": [["Mg", "1a", 0, 0, 0], ["Zn", "1c", 0.5, 0.5, 0.5], ["Se", "2g", 0, 0.5, 0.2629]], "relaxed_in": "r²SCAN+rVV10", "starting_structure": "an ordered model of a disordered alloy, made by putting other elements into a structure from the Materials Project or the Crystallography Open Database and relaxing it with the learned potential PET-OMat"}, "values": {"powder_d_pm_per_V": 7.73, "largest_d_with_pump_and_harmonic_polarised_alike_pm_per_V": 10.6, "light_polarised_for_that_d": "along [201]", "d_pm_per_V": {"d31": -9.14}, "refractive_indices_for_light_polarised": {"across c": 2.293, "along c": 2.262}, "miller_ratio_pm_per_V": 0.104}, "ground_state": {"method": "r²SCAN+rVV10", "program": "dft", "energy_above_hull_meV_per_atom": 30, "magnetic_order": "none"}, "notes_on_the_results": {"notes": ["Miller's ratio is the powder's d over the cube of the mean linear susceptibility. The run bounds its own numerical error at 0.01 pm/V in an entry of d.", "The remaining notes are on the crystal's structure and ground state.", "Another structure of this formula, one from Alexandria in space group Pna2_1, lies 6 meV per atom below the crystal."]}, "run_times": {"this_property": ["r²SCAN DFPT Raman tensors and χ⁽²⁾ with their ground state (4 atoms, 144 k-points, 384-point k-mesh for the density and further k-points of its own for the field's response): 75 s on 16 vCPUs (AMD EPYC)."]}}